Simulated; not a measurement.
{"formula": "ScPd6Au", "space_group": "P4/mmm", "property": "Bader charges", "method": {"name": "r²SCAN, with Bader's analysis of the density", "program": "our DFT code", "known_error": "In our tests on over 100 crystals, our DFT code's and VASP's mean charges of an element differed by 0.01 e in the median, and by about 0.3 e at most, in perchlorates, where our DFT code's match a calculation with all the electrons."}, "notes": ["A Bader charge is not an oxidation state: in a salt it's usually smaller, and in an alloy it also counts how the atoms share the space.", "Our own script averages the atoms' charges, and gives any maximum of the density on a bond between two like atoms of a non-metal or metalloid to those atoms.", "Electrons between the atoms, as in an electride, count as an atom's unless the density has a maximum there.", "The values leave out spin–orbit coupling."], "values": {"mean_charges_e": {"Sc": 1.67, "Pd": -0.25, "Au": -0.19}, "mean_basin_volumes_Å3": {"Sc": 9.8, "Pd": 16.3, "Au": 17.4}}, "structure": {"cell": {"a": 5.554, "c": 4.052}, "sites": [["Sc", "1a", 0, 0, 0], ["Pd", "2f", 0, 0.5, 0], ["Pd", "4k", 0.2487, 0.2487, 0.5], ["Au", "1c", 0.5, 0.5, 0]], "relaxed_in": "r²SCAN", "starting_structure": "a calculated one from the Alexandria database"}, "ground_state": {"method": "r²SCAN", "program": "our DFT code", "energy_above_hull_meV_per_atom": 18, "magnetic_order": "none"}, "run_times": {"this_property": ["Our DFT code, r²SCAN single point with Bader charges (8 atoms, 686 k-points): 22 s on 4 vCPUs (AMD EPYC)."]}}